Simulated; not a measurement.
{"material": "amorphous Ca₂Ta₂O₇ on 4H-SiC", "family": "amorphous insulators on GaN and silicon carbide", "design": {"channel": "4H-SiC", "host": "Ta", "guest": "Ca", "share": 0.5, "nitrogen": 0}, "what": "one periodic stack of amorphous Ca₂Ta₂O₇ and 4H-SiC(0001), with two interfaces", "formula": "Ca18Ta18C120H24O75Si120", "method": "Quenched from the melt with the learned potential PET-MAD, and partly relaxed in r²SCAN with the channel's inner planes held. The barriers use this stack's line-up, HSE06 edges for the channel, and dielectric-dependent PBE0 edges for the vibrating glass. The channel is two mirrored halves, whose backs are capped with hydrogen and face each other across a gap.", "check_against_measurements": {"summary": "Barriers for holes were compared with 18 photoemission values from three groups, mostly of simple oxides on GaN. A change of insulator within one group's values was 0.63 eV off, against 1.03 eV for predicting no change, but among the metal oxides alone it was hardly better than predicting no change. Barriers for electrons failed the same check (1.6 eV off, no better than no change), and oxynitrides, the interface's own dipole and the other properties are unchecked.", "properties": {"barrier for holes": {"bar": "missed, with an error in a change of 0.63 eV, where 0.5 was allowed and predicting no change gives 1.03", "least_change_taken_as_resolved": "0.65 eV"}}, "failed": {"barrier for electrons": "an error in a change of 1.63 eV, against a bar of 0.50 and 1.60 for predicting no change"}}, "known_limit": "Against 12 measured cases on GaN and SiC, ten of this method's conduction edges were within about 0.8 eV, as often high as low. MgO's was about 3 eV too low, and that of an oxide of Al and Ti 1.5 eV too high. So a change in the barrier for electrons between insulators was no better than predicting none.", "caveats": ["By our own rule, a cell is partly crystallised if its cations' strongest Bragg peak is over half a perfect crystal's. Glassy ones have 0.15 to 0.4 of it, and some lie between.", "The hybrid's gaps of these glasses can miss those of real films by about 2 eV either way. Silica's is 9.9 eV against a measured 8.9 (Afanas'ev and Stesmans, 2000), and MgO's barriers on GaN are 2.3 eV for holes and 0.1 for electrons, against a measured 1.2 and 2.8 (Supardan and colleagues, 2019)."], "quench_ps": 13.8, "partly_crystallised": false, "strongest_bragg_peak_of_the_cations": 0.215, "barriers_ev": {"electrons": 0.144, "holes": 3.063}, "r2scan_gap_at_one_k_point_ev": 1.673, "largest_force_left_ev_angstrom": 0.163, "structure_from_learned_potential": {"lattice_angstrom": [[9.228, 5.328, 0.0], [-9.228, 5.328, 0.0], [0.0, 0.0, 46.554]], "sites_fractional": [["Si", 0.9998, 0.5014, 0.5905], ["Si", 0.1622, 0.8329, 0.5906], ["Si", 0.002, 0.0038, 0.589], ["Si", 0.1674, 0.3348, 0.5879], ["Si", 0.3342, 0.6713, 0.5889], ["Si", 0.3334, 0.1684, 0.5889], ["Si", 0.502, 0.5005, 0.5881], ["Si", 0.6668, 0.8332, 0.5876], ["Si", 0.501, 0.0006, 0.5889], ["Si", 0.6675, 0.3336, 0.5885], ["Si", 0.8302, 0.6655, 0.5896], ["Si", 0.8338, 0.17, 0.5884], ["C", 0.1667, 0.6688, 0.576], ["C", 0.3328, 0.0003, 0.5764], ["C", 0.168, 0.1683, 0.5749], ["C", 0.3345, 0.503, 0.5759], ["C", 0.5004, 0.8351, 0.5748], ["C", 0.5004, 0.3329, 0.575], ["C", 0.6655, 0.6669, 0.5747], ["C", 0.8344, 0.0022, 0.5759], ["C", 0.6662, 0.167, 0.5751], ["C", 0.833, 0.4998, 0.5756], ["C", 0.9982, 0.835, 0.5758], ["C", 0.0008, 0.3347, 0.5753], ["Si", 0.1664, 0.6671, 0.5352], ["Si", 0.333, 0.9998, 0.5352], ["Si", 0.1668, 0.1666, 0.5345], ["Si", 0.3335, 0.5008, 0.5348], ["Si", 0.4996, 0.8336, 0.5345], ["Si", 0.5002, 0.3331, 0.5345], ["Si", 0.6665, 0.6665, 0.5345], ["Si", 0.8338, 0.0004, 0.5348], ["Si", 0.6665, 0.1668, 0.5346], ["Si", 0.8334, 0.5, 0.5351], ["Si", 0.9997, 0.8335, 0.5352], ["Si", 1.0, 0.3337, 0.5348], ["C", 0.1667, 0.5, 0.5212], ["C", 0.3333, 0.8333, 0.5212], ["C", 0.1667, 1.0, 0.5212], ["C", 0.3333, 0.3333, 0.5212], ["C", 0.5, 0.6667, 0.5212], ["C", 0.5, 0.1667, 0.5212], ["C", 0.6667, 0.5, 0.5212], ["C", 0.8333, 0.8333, 0.5212], ["C", 0.6667, 1.0, 0.5212], ["C", 0.8333, 0.3333, 0.5212], ["C", 0.0, 0.6667, 0.5212], ["C", 0.0, 0.1667, 0.5212], ["Si", 0.1667, 0.5, 0.4805], ["Si", 0.3333, 0.8333, 0.4805], ["Si", 0.1667, 1.0, 0.4805], ["Si", 0.3333, 0.3333, 0.4805], ["Si", 0.5, 0.6667, 0.4805], ["Si", 0.5, 0.1667, 0.4805], ["Si", 0.6667, 0.5, 0.4805], ["Si", 0.8333, 0.8333, 0.4805], ["Si", 0.6667, 1.0, 0.4805], ["Si", 0.8333, 0.3333, 0.4805], ["Si", 0.0, 0.6667, 0.4805], ["Si", 0.0, 0.1667, 0.4805], ["C", 0.1667, 0.6667, 0.4669], ["C", 0.3333, 0.0, 0.4669], ["C", 0.1667, 0.1667, 0.4669], ["C", 0.3333, 0.5, 0.4669], ["C", 0.5, 0.8333, 0.4669], ["C", 0.5, 0.3333, 0.4669], ["C", 0.6667, 0.6667, 0.4669], ["C", 0.8333, 0.0, 0.4669], ["C", 0.6667, 0.1667, 0.4669], ["C", 0.8333, 0.5, 0.4669], ["C", 0.0, 0.8333, 0.4669], ["C", 0.0, 0.3333, 0.4669], ["Si", 0.1667, 0.6667, 0.4264], ["Si", 0.3333, 0.0, 0.4264], ["Si", 0.1667, 0.1667, 0.4264], ["Si", 0.3333, 0.5, 0.4264], ["Si", 0.5, 0.8333, 0.4264], ["Si", 0.5, 0.3333, 0.4264], ["Si", 0.6667, 0.6667, 0.4264], ["Si", 0.8333, 0.0, 0.4264], ["Si", 0.6667, 0.1667, 0.4264], ["Si", 0.8333, 0.5, 0.4264], ["Si", 0.0, 0.8333, 0.4264], ["Si", 0.0, 0.3333, 0.4264], ["C", 1.0, 0.5, 0.413], ["C", 0.1667, 0.8333, 0.413], ["C", 0.0, 0.0, 0.413], ["C", 0.1667, 0.3333, 0.413], ["C", 0.3333, 0.6667, 0.413], ["C", 0.3333, 0.1667, 0.413], ["C", 0.5, 0.5, 0.413], ["C", 0.6667, 0.8333, 0.413], ["C", 0.5, 1.0, 0.413], ["C", 0.6667, 0.3333, 0.413], ["C", 0.8333, 0.6667, 0.413], ["C", 0.8333, 0.1667, 0.413], ["Si", 1.0, 0.5, 0.3723], ["Si", 0.1667, 0.8333, 0.3723], ["Si", 0.0, 0.0, 0.3723], ["Si", 0.1667, 0.3333, 0.3723], ["Si", 0.3333, 0.6667, 0.3723], ["Si", 0.3333, 0.1667, 0.3723], ["Si", 0.5, 0.5, 0.3723], ["Si", 0.6667, 0.8333, 0.3723], ["Si", 0.5, 1.0, 0.3723], ["Si", 0.6667, 0.3333, 0.3723], ["Si", 0.8333, 0.6667, 0.3723], ["Si", 0.8333, 0.1667, 0.3723], ["C", 0.1667, 0.6667, 0.3588], ["C", 0.3333, 0.0, 0.3588], ["C", 0.1667, 0.1667, 0.3588], ["C", 0.3333, 0.5, 0.3588], ["C", 0.5, 0.8333, 0.3588], ["C", 0.5, 0.3333, 0.3588], ["C", 0.6667, 0.6667, 0.3588], ["C", 0.8333, 0.0, 0.3588], ["C", 0.6667, 0.1667, 0.3588], ["C", 0.8333, 0.5, 0.3588], ["C", 0.0, 0.8333, 0.3588], ["C", 0.0, 0.3333, 0.3588], ["H", 0.1667, 0.6667, 0.3358], ["H", 0.3333, 0.0, 0.3358], ["H", 0.1667, 0.1667, 0.3358], ["H", 0.3333, 0.5, 0.3358], ["H", 0.5, 0.8333, 0.3358], ["H", 0.5, 0.3333, 0.3358], ["H", 0.6667, 0.6667, 0.3358], ["H", 0.8333, 0.0, 0.3358], ["H", 0.6667, 0.1667, 0.3358], ["H", 0.8333, 0.5, 0.3358], ["H", 0.0, 0.8333, 0.3358], ["H", 0.0, 0.3333, 0.3358], ["Si", 0.9994, 0.4992, 0.9994], ["Si", 0.1655, 0.8311, 0.9996], ["Si", 0.0008, 0.9948, 0.9976], ["Si", 0.1684, 0.3384, 0.9982], ["Si", 0.3377, 0.6712, 0.9989], ["Si", 0.3368, 0.1818, 0.9987], ["Si", 0.5012, 0.5046, 0.0027], ["Si", 0.6683, 0.8337, 0.0011], ["Si", 0.4992, 0.0028, 0.9984], ["Si", 0.6647, 0.3339, 0.9993], ["Si", 0.8305, 0.6638, 0.0009], ["Si", 0.8343, 0.1663, 0.9974], ["C", 0.1681, 0.6673, 0.0132], ["C", 0.3317, 0.0055, 0.0114], ["C", 0.1643, 0.1683, 0.0117], ["C", 0.332, 0.5012, 0.0137], ["C", 0.5024, 0.8374, 0.0133], ["C", 0.5011, 0.3376, 0.0145], ["C", 0.6682, 0.6687, 0.0149], ["C", 0.8368, 0.001, 0.0123], ["C", 0.6679, 0.1669, 0.0126], ["C", 0.8334, 0.5, 0.0136], ["C", 0.9993, 0.8312, 0.0132], ["C", 0.0004, 0.3325, 0.0123], ["Si", 0.1669, 0.6668, 0.0537], ["Si", 0.3332, 0.0014, 0.0531], ["Si", 0.1659, 0.1669, 0.0532], ["Si", 0.3322, 0.4998, 0.0541], ["Si", 0.5004, 0.8344, 0.0538], ["Si", 0.5, 0.3334, 0.0544], ["Si", 0.6671, 0.667, 0.0548], ["Si", 0.8343, 0.0008, 0.0534], ["Si", 0.6672, 0.1665, 0.0532], ["Si", 0.8334, 0.4999, 0.0539], ["Si", 1.0, 0.8331, 0.0539], ["Si", 0.0, 0.3328, 0.0533], ["C", 0.1667, 0.5, 0.0675], ["C", 0.3333, 0.8333, 0.0675], ["C", 0.1667, 1.0, 0.0675], ["C", 0.3333, 0.3333, 0.0675], ["C", 0.5, 0.6667, 0.0675], ["C", 0.5, 0.1667, 0.0675], ["C", 0.6667, 0.5, 0.0675], ["C", 0.8333, 0.8333, 0.0675], ["C", 0.6667, 1.0, 0.0675], ["C", 0.8333, 0.3333, 0.0675], ["C", 0.0, 0.6667, 0.0675], ["C", 0.0, 0.1667, 0.0675], ["Si", 0.1667, 0.5, 0.1082], ["Si", 0.3333, 0.8333, 0.1082], ["Si", 0.1667, 1.0, 0.1082], ["Si", 0.3333, 0.3333, 0.1082], ["Si", 0.5, 0.6667, 0.1082], ["Si", 0.5, 0.1667, 0.1082], ["Si", 0.6667, 0.5, 0.1082], ["Si", 0.8333, 0.8333, 0.1082], ["Si", 0.6667, 1.0, 0.1082], ["Si", 0.8333, 0.3333, 0.1082], ["Si", 0.0, 0.6667, 0.1082], ["Si", 0.0, 0.1667, 0.1082], ["C", 0.1667, 0.6667, 0.1217], ["C", 0.3333, 0.0, 0.1217], ["C", 0.1667, 0.1667, 0.1217], ["C", 0.3333, 0.5, 0.1217], ["C", 0.5, 0.8333, 0.1217], ["C", 0.5, 0.3333, 0.1217], ["C", 0.6667, 0.6667, 0.1217], ["C", 0.8333, 0.0, 0.1217], ["C", 0.6667, 0.1667, 0.1217], ["C", 0.8333, 0.5, 0.1217], ["C", 0.0, 0.8333, 0.1217], ["C", 0.0, 0.3333, 0.1217], ["Si", 0.1667, 0.6667, 0.1623], ["Si", 0.3333, 0.0, 0.1623], ["Si", 0.1667, 0.1667, 0.1623], ["Si", 0.3333, 0.5, 0.1623], ["Si", 0.5, 0.8333, 0.1623], ["Si", 0.5, 0.3333, 0.1623], ["Si", 0.6667, 0.6667, 0.1623], ["Si", 0.8333, 0.0, 0.1623], ["Si", 0.6667, 0.1667, 0.1623], ["Si", 0.8333, 0.5, 0.1623], ["Si", 0.0, 0.8333, 0.1623], ["Si", 0.0, 0.3333, 0.1623], ["C", 1.0, 0.5, 0.1757], ["C", 0.1667, 0.8333, 0.1757], ["C", 0.0, 0.0, 0.1757], ["C", 0.1667, 0.3333, 0.1757], ["C", 0.3333, 0.6667, 0.1757], ["C", 0.3333, 0.1667, 0.1757], ["C", 0.5, 0.5, 0.1757], ["C", 0.6667, 0.8333, 0.1757], ["C", 0.5, 1.0, 0.1757], ["C", 0.6667, 0.3333, 0.1757], ["C", 0.8333, 0.6667, 0.1757], ["C", 0.8333, 0.1667, 0.1757], ["Si", 1.0, 0.5, 0.2163], ["Si", 0.1667, 0.8333, 0.2163], ["Si", 0.0, 0.0, 0.2163], ["Si", 0.1667, 0.3333, 0.2163], ["Si", 0.3333, 0.6667, 0.2163], ["Si", 0.3333, 0.1667, 0.2163], ["Si", 0.5, 0.5, 0.2163], ["Si", 0.6667, 0.8333, 0.2163], ["Si", 0.5, 1.0, 0.2163], ["Si", 0.6667, 0.3333, 0.2163], ["Si", 0.8333, 0.6667, 0.2163], ["Si", 0.8333, 0.1667, 0.2163], ["C", 0.1667, 0.6667, 0.2299], ["C", 0.3333, 0.0, 0.2299], ["C", 0.1667, 0.1667, 0.2299], ["C", 0.3333, 0.5, 0.2299], ["C", 0.5, 0.8333, 0.2299], ["C", 0.5, 0.3333, 0.2299], ["C", 0.6667, 0.6667, 0.2299], ["C", 0.8333, 0.0, 0.2299], ["C", 0.6667, 0.1667, 0.2299], ["C", 0.8333, 0.5, 0.2299], ["C", 0.0, 0.8333, 0.2299], ["C", 0.0, 0.3333, 0.2299], ["H", 0.1667, 0.6667, 0.2529], ["H", 0.3333, 0.0, 0.2529], ["H", 0.1667, 0.1667, 0.2529], ["H", 0.3333, 0.5, 0.2529], ["H", 0.5, 0.8333, 0.2529], ["H", 0.5, 0.3333, 0.2529], ["H", 0.6667, 0.6667, 0.2529], ["H", 0.8333, 0.0, 0.2529], ["H", 0.6667, 0.1667, 0.2529], ["H", 0.8333, 0.5, 0.2529], ["H", 0.0, 0.8333, 0.2529], ["H", 0.0, 0.3333, 0.2529], ["O", 0.7138, 0.3338, 0.8582], ["Ca", 0.3466, 0.0567, 0.936], ["O", 0.976, 0.6183, 0.916], ["O", 0.2562, 0.3603, 0.7448], ["Ta", 0.6052, 0.7818, 0.8126], ["Ta", 0.0778, 0.4416, 0.8181], ["O", 0.8154, 0.292, 0.683], ["O", 0.1518, 0.8179, 0.9638], ["Ta", 0.5266, 0.367, 0.6517], ["O", 0.257, 0.7136, 0.8812], ["O", 0.8261, 0.8356, 0.7166], ["O", 0.5043, 0.6701, 0.6728], ["Ta", 0.5176, 0.8124, 0.6503], ["O", 0.3492, 0.6839, 0.6247], ["Ca", 0.2368, 0.1814, 0.79], ["O", 0.2853, 0.8616, 0.738], ["O", 0.4081, 0.2909, 0.8306], ["Ca", 0.2152, 0.284, 0.8645], ["Ca", 0.1764, 0.5999, 0.9348], ["O", 0.1462, 0.5606, 0.7018], ["O", 0.6499, 0.9958, 0.6693], ["O", 0.5886, 0.0665, 0.7421], ["O", 0.901, 0.3125, 0.8038], ["Ca", 0.9614, 0.8149, 0.6527], ["O", 0.7071, 0.4724, 0.807], ["O", 0.8232, 0.1771, 0.6236], ["Ta", 0.6333, 0.1442, 0.8792], ["O", 0.5708, 0.754, 0.9152], ["O", 0.3487, 0.3087, 0.6716], ["O", 0.564, 0.1976, 0.7887], ["O", 0.3204, 0.5202, 0.908], ["Ta", 0.1575, 0.1818, 0.6517], ["O", 0.4745, 0.6759, 0.8477], ["Ca", 0.0154, 0.6229, 0.8679], ["O", 0.3463, 0.2246, 0.9639], ["O", 0.5063, 0.5227, 0.9674], ["Ta", 0.4305, 0.7128, 0.8845], ["O", 0.0045, 0.0662, 0.8816], ["O", 0.5368, 0.1758, 0.9069], ["O", 0.8372, 0.1593, 0.962], ["Ta", 0.6614, 0.6716, 0.9385], ["O", 0.154, 0.8374, 0.6253], ["Ca", 0.6347, 0.2999, 0.7142], ["O", 0.0582, 0.8393, 0.8499], ["Ta", 0.7007, 0.1779, 0.6537], ["O", 0.2897, 0.9715, 0.7923], ["Ta", 0.4265, 0.0502, 0.76], ["O", 0.6484, 0.4814, 0.6799], ["Ca", 0.1545, 0.4953, 0.6539], ["O", 0.4892, 0.0006, 0.9636], ["O", 0.9952, 0.4902, 0.9649], ["O", 0.3319, 0.1779, 0.6247], ["Ta", 0.3231, 0.5273, 0.7653], ["O", 0.4341, 0.669, 0.7323], ["O", 0.8183, 0.665, 0.9649], ["Ca", 0.2037, 0.1659, 0.7162], ["O", 0.2597, 0.239, 0.911], ["O", 0.5088, 0.9973, 0.6246], ["Ta", 0.0029, 0.7896, 0.9347], ["O", 0.5014, 0.6187, 0.7882], ["O", 0.8181, 0.6617, 0.6236], ["O", 0.5303, 0.8986, 0.8073], ["O", 0.0046, 0.4984, 0.6246], ["O", 0.1721, 0.3296, 0.6234], ["Ca", 0.8094, 0.3598, 0.9352], ["Ca", 0.745, 0.114, 0.7792], ["O", 0.0855, 0.4044, 0.856], ["O", 0.5081, 0.4853, 0.6232], ["O", 0.6546, 0.3176, 0.6246], ["O", 0.5517, 0.4912, 0.9185], ["O", 0.0053, 0.9749, 0.9623], ["O", 0.5075, 0.0947, 0.8434], ["O", 0.0794, 0.2474, 0.6795], ["Ca", 0.114, 0.7601, 0.7751], ["O", 0.2245, 0.4127, 0.8003], ["Ca", 0.311, 0.8803, 0.8361], ["O", 0.3961, 0.1765, 0.7391], ["Ca", 0.9781, 0.3295, 0.7199], ["O", 0.5323, 0.1922, 0.6696], ["O", 0.3468, 0.6754, 0.9647], ["Ca", 0.6127, 0.6336, 0.7096], ["O", 0.8318, 0.7797, 0.9162], ["Ta", 0.8915, 0.9299, 0.751], ["O", 0.139, 0.9205, 0.9114], ["O", 0.0769, 0.1025, 0.825], ["Ca", 0.3261, 0.9883, 0.6545], ["Ca", 0.0057, 0.1316, 0.9296], ["O", 0.6566, 0.8303, 0.6228], ["O", 0.7934, 0.1749, 0.9015], ["Ta", 0.9698, 0.9526, 0.85], ["Ta", 0.7582, 0.515, 0.7678], ["O", 0.1934, 0.5933, 0.7604], ["O", 0.7693, 0.8477, 0.8391], ["O", 0.8319, 0.4137, 0.7478], ["O", 0.9061, 0.111, 0.7445], ["O", 0.1475, 0.025, 0.6742], ["O", 0.7534, 0.8856, 0.7825], ["O", 0.0909, 0.0062, 0.7551], ["O", 0.6546, 0.3348, 0.9654], ["O", 0.1856, 0.3514, 0.9614], ["Ta", 0.5754, 0.2844, 0.826], ["Ta", 0.3546, 0.3907, 0.9357], ["O", 0.6742, 0.8219, 0.9657], ["O", 0.5352, 0.9256, 0.8824], ["O", 0.6079, 0.4775, 0.7439], ["O", 0.0154, 0.0256, 0.6247], ["Ta", 0.3058, 0.724, 0.7154], ["Ca", 0.6413, 0.9786, 0.9362], ["O", 0.3651, 0.8214, 0.6801], ["O", 0.8855, 0.7142, 0.766], ["O", 0.1112, 0.6334, 0.8185]]}, "structure_after_r2scan": {"lattice_angstrom": [[9.228, 5.328, 0.0], [-9.228, 5.328, 0.0], [0.0, 0.0, 46.554]], "sites_fractional": [["Si", 0.9976, 0.4995, 0.5902], ["Si", 0.1606, 0.8304, 0.5904], ["Si", 0.0005, 0.0014, 0.5892], ["Si", 0.1657, 0.3321, 0.588], ["Si", 0.3324, 0.6676, 0.5888], ["Si", 0.3323, 0.1673, 0.5887], ["Si", 0.5004, 0.4991, 0.588], ["Si", 0.6644, 0.83, 0.5882], ["Si", 0.4992, 0.9975, 0.5885], ["Si", 0.6665, 0.3324, 0.588], ["Si", 0.8289, 0.664, 0.5896], ["Si", 0.8326, 0.168, 0.5881], ["C", 0.1656, 0.6666, 0.5761], ["C", 0.3318, 0.9989, 0.5766], ["C", 0.1663, 0.1663, 0.5751], ["C", 0.3328, 0.5003, 0.5759], ["C", 0.499, 0.8325, 0.575], ["C", 0.4994, 0.332, 0.575], ["C", 0.6642, 0.6656, 0.5749], ["C", 0.8322, 0.9993, 0.5763], ["C", 0.6648, 0.1651, 0.5751], ["C", 0.8318, 0.4988, 0.5755], ["C", 0.9971, 0.8332, 0.5758], ["C", 0.9997, 0.333, 0.5754], ["Si", 0.1663, 0.6667, 0.5352], ["Si", 0.3328, 0.9996, 0.5351], ["Si", 0.1665, 0.1662, 0.5345], ["Si", 0.3332, 0.5003, 0.5347], ["Si", 0.4995, 0.833, 0.5344], ["Si", 0.5, 0.333, 0.5344], ["Si", 0.6663, 0.6664, 0.5345], ["Si", 0.8333, 0.9996, 0.5349], ["Si", 0.6662, 0.1664, 0.5344], ["Si", 0.8332, 0.4999, 0.5349], ["Si", 0.9994, 0.8332, 0.5351], ["Si", 0.9999, 0.3334, 0.5348], ["C", 0.1667, 0.5, 0.5212], ["C", 0.3333, 0.8333, 0.5212], ["C", 0.1667, 1.0, 0.5212], ["C", 0.3333, 0.3333, 0.5212], ["C", 0.5, 0.6667, 0.5212], ["C", 0.5, 0.1667, 0.5212], ["C", 0.6667, 0.5, 0.5212], ["C", 0.8333, 0.8333, 0.5212], ["C", 0.6667, 1.0, 0.5212], ["C", 0.8333, 0.3333, 0.5212], ["C", 0.0, 0.6667, 0.5212], ["C", 0.0, 0.1667, 0.5212], ["Si", 0.1667, 0.5, 0.4805], ["Si", 0.3333, 0.8333, 0.4805], ["Si", 0.1667, 1.0, 0.4805], ["Si", 0.3333, 0.3333, 0.4805], ["Si", 0.5, 0.6667, 0.4805], ["Si", 0.5, 0.1667, 0.4805], ["Si", 0.6667, 0.5, 0.4805], ["Si", 0.8333, 0.8333, 0.4805], ["Si", 0.6667, 1.0, 0.4805], ["Si", 0.8333, 0.3333, 0.4805], ["Si", 0.0, 0.6667, 0.4805], ["Si", 0.0, 0.1667, 0.4805], ["C", 0.1667, 0.6667, 0.4669], ["C", 0.3333, 0.0, 0.4669], ["C", 0.1667, 0.1667, 0.4669], ["C", 0.3333, 0.5, 0.4669], ["C", 0.5, 0.8333, 0.4669], ["C", 0.5, 0.3333, 0.4669], ["C", 0.6667, 0.6667, 0.4669], ["C", 0.8333, 0.0, 0.4669], ["C", 0.6667, 0.1667, 0.4669], ["C", 0.8333, 0.5, 0.4669], ["C", 0.0, 0.8333, 0.4669], ["C", 0.0, 0.3333, 0.4669], ["Si", 0.1667, 0.6667, 0.4264], ["Si", 0.3333, 0.0, 0.4264], ["Si", 0.1667, 0.1667, 0.4264], ["Si", 0.3333, 0.5, 0.4264], ["Si", 0.5, 0.8333, 0.4264], ["Si", 0.5, 0.3333, 0.4264], ["Si", 0.6667, 0.6667, 0.4264], ["Si", 0.8333, 0.0, 0.4264], ["Si", 0.6667, 0.1667, 0.4264], ["Si", 0.8333, 0.5, 0.4264], ["Si", 0.0, 0.8333, 0.4264], ["Si", 0.0, 0.3333, 0.4264], ["C", 1.0, 0.5, 0.413], ["C", 0.1667, 0.8333, 0.413], ["C", 0.0, 0.0, 0.413], ["C", 0.1667, 0.3333, 0.413], ["C", 0.3333, 0.6667, 0.413], ["C", 0.3333, 0.1667, 0.413], ["C", 0.5, 0.5, 0.413], ["C", 0.6667, 0.8333, 0.413], ["C", 0.5, 1.0, 0.413], ["C", 0.6667, 0.3333, 0.413], ["C", 0.8333, 0.6667, 0.413], ["C", 0.8333, 0.1667, 0.413], ["Si", 1.0, 0.5, 0.3723], ["Si", 0.1667, 0.8333, 0.3723], ["Si", 0.0, 0.0, 0.3723], ["Si", 0.1667, 0.3333, 0.3723], ["Si", 0.3333, 0.6667, 0.3723], ["Si", 0.3333, 0.1667, 0.3723], ["Si", 0.5, 0.5, 0.3723], ["Si", 0.6667, 0.8333, 0.3723], ["Si", 0.5, 1.0, 0.3723], ["Si", 0.6667, 0.3333, 0.3723], ["Si", 0.8333, 0.6667, 0.3723], ["Si", 0.8333, 0.1667, 0.3723], ["C", 0.1667, 0.6667, 0.3588], ["C", 0.3333, 0.0, 0.3588], ["C", 0.1667, 0.1667, 0.3588], ["C", 0.3333, 0.5, 0.3588], ["C", 0.5, 0.8333, 0.3588], ["C", 0.5, 0.3333, 0.3588], ["C", 0.6667, 0.6667, 0.3588], ["C", 0.8333, 0.0, 0.3588], ["C", 0.6667, 0.1667, 0.3588], ["C", 0.8333, 0.5, 0.3588], ["C", 0.0, 0.8333, 0.3588], ["C", 0.0, 0.3333, 0.3588], ["H", 0.1667, 0.6667, 0.3358], ["H", 0.3333, 0.0, 0.3358], ["H", 0.1667, 0.1667, 0.3358], ["H", 0.3333, 0.5, 0.3358], ["H", 0.5, 0.8333, 0.3358], ["H", 0.5, 0.3333, 0.3358], ["H", 0.6667, 0.6667, 0.3358], ["H", 0.8333, 0.0, 0.3358], ["H", 0.6667, 0.1667, 0.3358], ["H", 0.8333, 0.5, 0.3358], ["H", 0.0, 0.8333, 0.3358], ["H", 0.0, 0.3333, 0.3358], ["Si", 0.9994, 0.4978, 0.9996], ["Si", 0.1651, 0.8296, 1.0], ["Si", 0.0014, 0.9947, 0.9977], ["Si", 0.1697, 0.3375, 0.9983], ["Si", 0.338, 0.6708, 0.9991], ["Si", 0.3372, 0.1787, 0.9995], ["Si", 0.5018, 0.5037, 0.0031], ["Si", 0.6691, 0.8319, 0.0014], ["Si", 0.4999, 0.0018, 0.9989], ["Si", 0.6653, 0.3333, 0.9996], ["Si", 0.8325, 0.6634, 0.0014], ["Si", 0.8342, 0.1647, 0.9979], ["C", 0.1681, 0.6662, 0.0132], ["C", 0.3319, 0.0036, 0.0115], ["C", 0.1654, 0.1678, 0.0117], ["C", 0.3329, 0.501, 0.0136], ["C", 0.5032, 0.8363, 0.0133], ["C", 0.5017, 0.3365, 0.0145], ["C", 0.6692, 0.6674, 0.015], ["C", 0.8369, 1.0, 0.0123], ["C", 0.6683, 0.1665, 0.0127], ["C", 0.8339, 0.4989, 0.0137], ["C", 0.0001, 0.8312, 0.0133], ["C", 0.0013, 0.3316, 0.0122], ["Si", 0.1668, 0.6664, 0.0537], ["Si", 0.333, 0.001, 0.0533], ["Si", 0.1659, 0.1669, 0.0533], ["Si", 0.3322, 0.4997, 0.0541], ["Si", 0.5006, 0.8342, 0.0538], ["Si", 0.5002, 0.3334, 0.0545], ["Si", 0.6673, 0.6668, 0.0549], ["Si", 0.8342, 0.0005, 0.0534], ["Si", 0.6673, 0.1664, 0.0533], ["Si", 0.8335, 0.4997, 0.054], ["Si", 0.9999, 0.8329, 0.0539], ["Si", 0.0002, 0.3325, 0.0533], ["C", 0.1667, 0.5, 0.0675], ["C", 0.3333, 0.8333, 0.0675], ["C", 0.1667, 1.0, 0.0675], ["C", 0.3333, 0.3333, 0.0675], ["C", 0.5, 0.6667, 0.0675], ["C", 0.5, 0.1667, 0.0675], ["C", 0.6667, 0.5, 0.0675], ["C", 0.8333, 0.8333, 0.0675], ["C", 0.6667, 1.0, 0.0675], ["C", 0.8333, 0.3333, 0.0675], ["C", 0.0, 0.6667, 0.0675], ["C", 0.0, 0.1667, 0.0675], ["Si", 0.1667, 0.5, 0.1082], ["Si", 0.3333, 0.8333, 0.1082], ["Si", 0.1667, 1.0, 0.1082], ["Si", 0.3333, 0.3333, 0.1082], ["Si", 0.5, 0.6667, 0.1082], ["Si", 0.5, 0.1667, 0.1082], ["Si", 0.6667, 0.5, 0.1082], ["Si", 0.8333, 0.8333, 0.1082], ["Si", 0.6667, 1.0, 0.1082], ["Si", 0.8333, 0.3333, 0.1082], ["Si", 0.0, 0.6667, 0.1082], ["Si", 0.0, 0.1667, 0.1082], ["C", 0.1667, 0.6667, 0.1217], ["C", 0.3333, 0.0, 0.1217], ["C", 0.1667, 0.1667, 0.1217], ["C", 0.3333, 0.5, 0.1217], ["C", 0.5, 0.8333, 0.1217], ["C", 0.5, 0.3333, 0.1217], ["C", 0.6667, 0.6667, 0.1217], ["C", 0.8333, 0.0, 0.1217], ["C", 0.6667, 0.1667, 0.1217], ["C", 0.8333, 0.5, 0.1217], ["C", 0.0, 0.8333, 0.1217], ["C", 0.0, 0.3333, 0.1217], ["Si", 0.1667, 0.6667, 0.1623], ["Si", 0.3333, 0.0, 0.1623], ["Si", 0.1667, 0.1667, 0.1623], ["Si", 0.3333, 0.5, 0.1623], ["Si", 0.5, 0.8333, 0.1623], ["Si", 0.5, 0.3333, 0.1623], ["Si", 0.6667, 0.6667, 0.1623], ["Si", 0.8333, 0.0, 0.1623], ["Si", 0.6667, 0.1667, 0.1623], ["Si", 0.8333, 0.5, 0.1623], ["Si", 0.0, 0.8333, 0.1623], ["Si", 0.0, 0.3333, 0.1623], ["C", 1.0, 0.5, 0.1757], ["C", 0.1667, 0.8333, 0.1757], ["C", 0.0, 0.0, 0.1757], ["C", 0.1667, 0.3333, 0.1757], ["C", 0.3333, 0.6667, 0.1757], ["C", 0.3333, 0.1667, 0.1757], ["C", 0.5, 0.5, 0.1757], ["C", 0.6667, 0.8333, 0.1757], ["C", 0.5, 1.0, 0.1757], ["C", 0.6667, 0.3333, 0.1757], ["C", 0.8333, 0.6667, 0.1757], ["C", 0.8333, 0.1667, 0.1757], ["Si", 1.0, 0.5, 0.2163], ["Si", 0.1667, 0.8333, 0.2163], ["Si", 0.0, 0.0, 0.2163], ["Si", 0.1667, 0.3333, 0.2163], ["Si", 0.3333, 0.6667, 0.2163], ["Si", 0.3333, 0.1667, 0.2163], ["Si", 0.5, 0.5, 0.2163], ["Si", 0.6667, 0.8333, 0.2163], ["Si", 0.5, 1.0, 0.2163], ["Si", 0.6667, 0.3333, 0.2163], ["Si", 0.8333, 0.6667, 0.2163], ["Si", 0.8333, 0.1667, 0.2163], ["C", 0.1667, 0.6667, 0.2299], ["C", 0.3333, 0.0, 0.2299], ["C", 0.1667, 0.1667, 0.2299], ["C", 0.3333, 0.5, 0.2299], ["C", 0.5, 0.8333, 0.2299], ["C", 0.5, 0.3333, 0.2299], ["C", 0.6667, 0.6667, 0.2299], ["C", 0.8333, 0.0, 0.2299], ["C", 0.6667, 0.1667, 0.2299], ["C", 0.8333, 0.5, 0.2299], ["C", 0.0, 0.8333, 0.2299], ["C", 0.0, 0.3333, 0.2299], ["H", 0.1667, 0.6667, 0.2529], ["H", 0.3333, 0.0, 0.2529], ["H", 0.1667, 0.1667, 0.2529], ["H", 0.3333, 0.5, 0.2529], ["H", 0.5, 0.8333, 0.2529], ["H", 0.5, 0.3333, 0.2529], ["H", 0.6667, 0.6667, 0.2529], ["H", 0.8333, 0.0, 0.2529], ["H", 0.6667, 0.1667, 0.2529], ["H", 0.8333, 0.5, 0.2529], ["H", 0.0, 0.8333, 0.2529], ["H", 0.0, 0.3333, 0.2529], ["O", 0.7233, 0.3111, 0.8572], ["Ca", 0.3466, 0.049, 0.9361], ["O", 0.9843, 0.607, 0.9147], ["O", 0.2888, 0.3169, 0.7515], ["Ta", 0.6294, 0.7566, 0.8157], ["Ta", 0.0935, 0.4279, 0.8143], ["O", 0.8169, 0.2896, 0.6818], ["O", 0.1508, 0.8154, 0.9641], ["Ta", 0.5211, 0.3631, 0.6508], ["O", 0.2648, 0.6971, 0.8803], ["O", 0.8396, 0.8155, 0.7167], ["O", 0.488, 0.6901, 0.6813], ["Ta", 0.5085, 0.8148, 0.6503], ["O", 0.3469, 0.6774, 0.6249], ["Ca", 0.2487, 0.1522, 0.7916], ["O", 0.3047, 0.8161, 0.7372], ["O", 0.4233, 0.2673, 0.8291], ["Ca", 0.2215, 0.2749, 0.8628], ["Ca", 0.178, 0.578, 0.9355], ["O", 0.1628, 0.5417, 0.703], ["O", 0.6449, 0.9954, 0.6693], ["O", 0.5952, 0.9901, 0.7474], ["O", 0.9139, 0.2928, 0.8021], ["Ca", 0.9623, 0.8072, 0.653], ["O", 0.7214, 0.4495, 0.8058], ["O", 0.8227, 0.1739, 0.6235], ["Ta", 0.6408, 0.1226, 0.8792], ["O", 0.5716, 0.7438, 0.9163], ["O", 0.3453, 0.3055, 0.6718], ["O", 0.5752, 0.1715, 0.7865], ["O", 0.3243, 0.5072, 0.9077], ["Ta", 0.1528, 0.1761, 0.6522], ["O", 0.4906, 0.6535, 0.849], ["Ca", 0.0191, 0.5821, 0.8667], ["O", 0.3481, 0.2196, 0.9642], ["O", 0.508, 0.52, 0.9676], ["Ta", 0.4355, 0.6924, 0.8848], ["O", 0.0191, 0.0609, 0.882], ["O", 0.5452, 0.1544, 0.9072], ["O", 0.8345, 0.1564, 0.9623], ["Ta", 0.6666, 0.6649, 0.9393], ["O", 0.1519, 0.8337, 0.625], ["Ca", 0.641, 0.3043, 0.7116], ["O", 0.0774, 0.8174, 0.8539], ["Ta", 0.6993, 0.1777, 0.6525], ["O", 0.3084, 0.9334, 0.7905], ["Ta", 0.4454, 0.0135, 0.759], ["O", 0.642, 0.4794, 0.6791], ["Ca", 0.1383, 0.4818, 0.6534], ["O", 0.4906, 0.9998, 0.9641], ["O", 0.9937, 0.4879, 0.965], ["O", 0.3321, 0.1783, 0.6247], ["Ta", 0.3382, 0.489, 0.7694], ["O", 0.4239, 0.6226, 0.7357], ["O", 0.8236, 0.6632, 0.9651], ["Ca", 0.2301, 0.1461, 0.7175], ["O", 0.2717, 0.2313, 0.9103], ["O", 0.5061, 0.9906, 0.6247], ["Ta", 0.006, 0.774, 0.9339], ["O", 0.5156, 0.5951, 0.7908], ["O", 0.8152, 0.6605, 0.6236], ["O", 0.5777, 0.8905, 0.8114], ["O", 0.9965, 0.4951, 0.6244], ["O", 0.1693, 0.3259, 0.6237], ["Ca", 0.807, 0.3436, 0.9365], ["Ca", 0.7612, 0.0783, 0.7823], ["O", 0.0932, 0.3949, 0.8532], ["O", 0.5041, 0.4858, 0.6234], ["O", 0.6524, 0.3151, 0.6241], ["O", 0.5574, 0.4831, 0.9194], ["O", 0.0066, 0.9774, 0.9625], ["O", 0.515, 0.0723, 0.8426], ["O", 0.0704, 0.2395, 0.679], ["Ca", 0.1326, 0.7218, 0.7738], ["O", 0.2435, 0.3766, 0.8056], ["Ca", 0.3079, 0.857, 0.8386], ["O", 0.4246, 0.1329, 0.7328], ["Ca", 0.9714, 0.3006, 0.7193], ["O", 0.5315, 0.1912, 0.6687], ["O", 0.3473, 0.6766, 0.9648], ["Ca", 0.6179, 0.6269, 0.7113], ["O", 0.8361, 0.7698, 0.916], ["Ta", 0.9106, 0.9077, 0.7512], ["O", 0.1409, 0.9127, 0.9117], ["O", 0.0889, 0.066, 0.8262], ["Ca", 0.3227, 0.9879, 0.6534], ["Ca", 0.0039, 0.1242, 0.9296], ["O", 0.6476, 0.8227, 0.624], ["O", 0.8021, 0.1579, 0.9014], ["Ta", 0.9881, 0.9292, 0.8537], ["Ta", 0.7711, 0.4927, 0.7668], ["O", 0.1827, 0.5252, 0.7709], ["O", 0.7903, 0.8169, 0.8418], ["O", 0.835, 0.3875, 0.7453], ["O", 0.9226, 0.0882, 0.7456], ["O", 0.146, 0.0203, 0.6743], ["O", 0.7794, 0.8539, 0.7838], ["O", 0.1104, 0.9835, 0.7545], ["O", 0.6553, 0.3344, 0.9655], ["O", 0.1892, 0.3498, 0.961], ["Ta", 0.5884, 0.2592, 0.8245], ["Ta", 0.3609, 0.3764, 0.9367], ["O", 0.6764, 0.8162, 0.966], ["O", 0.5405, 0.9082, 0.882], ["O", 0.6216, 0.4665, 0.7434], ["O", 0.0131, 0.0205, 0.6251], ["Ta", 0.3357, 0.7031, 0.71], ["Ca", 0.6368, 0.9673, 0.9376], ["O", 0.3477, 0.8152, 0.6759], ["O", 0.9076, 0.6877, 0.7646], ["O", 0.1159, 0.6166, 0.8187]]}, "definitions": "The barrier for holes is the channel's valence edge less the insulator's, and that for electrons is the insulator's conduction edge less the channel's. By our own rule, the glass's valence edge passes over one filled level for every 20 anions, which in oxides usually puts it 0.2 to 0.7 eV under the highest, and with nitrogen can put it further. Its conduction edge passes over up to as many empty levels that are spread over fewer than ten atoms.", "run_times": ["r²SCAN and HSE06 on the channel's crystal (8 atoms): 8 s on 16 vCPUs (Intel Xeon).", "melt, quench and vibrations of the glass with PET-MAD, 6 runs (99 atoms): 1,443 to 1,589 s each on 4 vCPUs (AMD EPYC).", "r²SCAN relaxation of the glass in the DFT code, 6 runs (99 atoms): 167 to 569 s each on 16 vCPUs (AMD EPYC, Intel Xeon).", "levels of the glass in the DFT code, once with HSE06 and twice with dielectric-dependent PBE0, 6 runs (99 atoms): 236 to 443 s each on 16 vCPUs (AMD EPYC, Intel Xeon).", "melt and quench of the insulator on the channel with PET-MAD, 10 runs (279 atoms): 1,014 to 1,461 s each on 16 vCPUs (AMD EPYC).", "r²SCAN relaxation of the stack in the DFT code, 10 runs (375 atoms): 269 to 430 s each on 16 vCPUs (AMD EPYC, Intel Xeon)."]}